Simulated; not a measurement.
{"material": "amorphous Y₂O₃", "defect": "Zn in place of Y", "method": "These results are calculated by density functional theory, in the hybrid HSE06 unless a key names another functional. The film is modelled by 6 periodic cells, with no surface, which were chosen from 12 for a low energy and a wide gap. First the learned potential PET-MAD-S 1.6 quenched them from the melt at about 600 K/ps, with springs to keep hot anions from pairing. r²SCAN then aged each by keeping whichever of over 100 local disturbances lowered it, and r²SCAN+rVV10 relaxed it to zero stress. Plain r²SCAN then relaxed its atoms once more. Each site is a random Y atom of a cell. The film only relaxes about the defect, and isn't melted or annealed with it, so an impurity that was there during growth may be bonded otherwise. Our plane-wave PAW DFT code relaxed each charge at fixed volume and spin, first in r²SCAN (500 eV) from distorted starts and from the neighbouring charges' structures, and then in HSE06 (450 eV) from the best of those, at the k-point (¼, ¼, ¼), with Γ too for the band edges. Spin–orbit coupling and zero-point motion are left out. Charged cells have Kumagai and Oba's correction, and vertical levels that of Gake et al., both in our own code, with the film's dielectric constants from perturbation theory in r²SCAN, at Γ in one to three of its cells.", "known_error": "In our tests, mostly on vacancies, H and main-group guests in oxides and nitrides, a site's thermodynamic level in HSE06 moved by 0.05 eV in VASP at the same structures (root mean square), by 0.2 in a cell four times as large, and by 0.2 with 60% more starts, which moved a mean of six sites by 0.1. Most hardly moved, and a few by 1 eV or more. Those starts moved HSE06's vertical levels by 0.4 eV, and formation energies in both HSE06 and r²SCAN by 0.2, apart from two sites in Si₃N₄. Where we compared them, HSE06's gaps of such cells lay from about 1.5 eV under measured ones (SiO₂ and AlN) to about 1 over (Nb₂O₅), so whether a level near an edge is in a real film's gap isn't settled.", "check_against_measurements": "In HSE06, eleven vertical levels in amorphous oxides were 0.9 eV from measured absorption, photoemission and detrapping energies (root mean square), which misses our bar of 0.6, though an absorption also has the attraction that these leave out. The error in a change was 1.2 eV, against 2.1 for predicting none. HSE06's thermodynamic levels in two silicate glasses failed against redox potentials in melts: under 80% of pairs were in order, and changes were worse than predicting none. A melt compensates each charge and these cells don't, and the errors follow the defect's charge, by about 1 eV for each unit.", "definitions": "A level is the Fermi level at which two relaxed charges are equal in energy, whatever barrier lies between them. A vertical level keeps the atoms of its first charge, and has no attraction between electron and hole. Each method's edges are its own highest filled and lowest empty levels of the same cell with nothing added. They can be tail states, and they and the film's own traps can lie on the miscoordinated atoms that a fast quench leaves. U is the level at which a charge gains an electron less that at which it loses one. It is given only at sites where every carrier is on or beside the defect, and the spin on the Zn changes in both steps with no bond between anions made or broken, so its mean needn't be the difference of the mean levels. A carrier counts as spread if under about half of it lies in a sphere of 15 atoms' volume. So small a cell can't hold a shallow, hydrogen-like state. A state with no unpaired electron is spin-restricted. Each method has its own state of each charge, which is the lowest that it found, except that one with a spread carrier has to be 0.7 eV lower to count, and one with a carrier trapped elsewhere 0.5 eV. Charges that weren't tried can be lower, as the film itself can trap further carriers. A bond is any contact within 0.45 Å of the covalent radii's sum that no third atom bridges at over 80°. Formation energies have the Fermi level at the method's own valence edge, and exchange atoms with hcp Zn and hcp Y. They leave out what the glass itself gained, where undoing the defect shows a gain. If the Zn held all the change, its formal valence would be the charge plus 3. An atom's spin or share is that in its Voronoi cell.", "charges_tried": ["0", "−1"], "site": "4 of 6", "place_angstrom": [0.77, 7.26, 2.89], "bonds_of_the_Y_that_was_there_in_r2scan": "O at 2.13, O at 2.21, O at 2.25, O at 2.31, O at 2.34, O at 2.36 Å", "the_host_cells_atoms_by_number_of_bonds_in_r2scan": {"O": {"3": 7, "4": 48, "5": 8}, "Y": {"5": 6, "6": 29, "7": 7}}, "structure_before_relaxing_made_from_the_r2scan_host": {"lattice_angstrom": [[11.594, -0.158, -0.03], [-0.158, 11.712, -0.091], [-0.03, -0.091, 11.628]], "positions_angstrom": {"O1": [4.39, 6.68, 3.9], "O2": [10.88, 5.79, 2.07], "O3": [1.93, 5.05, 7.48], "O4": [9.68, 0.1, 11.37], "O5": [0.72, 8.98, 9.62], "O6": [5.37, 1.79, 9.56], "O7": [0.29, 10.9, 3.52], "O8": [0.18, 8.76, 1.19], "O9": [7.73, 2.77, 11.01], "O10": [10.01, 2.57, 5.03], "O11": [1.14, 5.57, 4.32], "O12": [6.66, 1.87, 1.87], "O13": [0.48, 2.6, 2.66], "O14": [7.68, 0.02, 6.76], "O15": [8.54, 6.79, 9.41], "O16": [3.58, 3.66, 2.06], "O17": [2.38, 5.71, 10.26], "O18": [1.54, 11.53, 9.18], "O19": [6.56, 8.72, 9.88], "O20": [8.72, 8.84, 0.97], "O21": [1.76, 1.7, 5.58], "O22": [1.97, 10.77, 6.44], "O23": [4.76, 10.24, 6.23], "O24": [10.82, 11.15, 5.95], "O25": [6.28, 10.77, 0.53], "O26": [9.21, 3.2, 2.23], "O27": [9.63, 9.56, 9.36], "O28": [0.84, 0.33, 0.73], "O29": [6.23, 0.5, 4.26], "O30": [7.48, 0.05, 9.66], "O31": [5.68, 4.64, 11.5], "O32": [7.42, 6.74, 3.65], "O33": [5.56, 7.8, 0.81], "O34": [5.82, 6.02, 9.13], "O35": [4.19, 10.88, 9.27], "O36": [10.77, 8.25, 3.87], "O37": [3.43, 8.11, 9.63], "O38": [5.31, 9.52, 3.33], "O39": [3.22, 0.29, 3.03], "O40": [2.27, 8.83, 3.68], "O41": [8.28, 9.53, 3.79], "O42": [7.39, 3.72, 4.83], "O43": [11.19, 6.35, 10.61], "O44": [7.76, 6.03, 6.47], "O45": [10.81, 8.04, 6.69], "O46": [4.17, 4.03, 8.59], "O47": [10.67, 3.0, 10.52], "O48": [2.32, 2.97, 11.19], "O49": [10.62, 0.36, 8.65], "O50": [9.75, 0.49, 2.88], "O51": [7.94, 8.93, 6.53], "O52": [10.19, 5.5, 5.2], "O53": [8.29, 3.45, 8.44], "O54": [8.42, 5.64, 0.22], "O55": [2.51, 6.45, 1.53], "O56": [10.79, 5.18, 8.13], "O57": [5.07, 7.06, 6.66], "O58": [4.27, 4.22, 5.29], "O59": [1.73, 2.42, 8.47], "O60": [4.15, 0.89, 0.37], "O61": [2.11, 7.94, 6.68], "O62": [3.02, 9.3, 0.65], "O63": [4.23, 1.31, 7.05], "Y64": [3.68, 6.21, 8.37], "Y65": [5.33, 0.02, 2.38], "Y66": [9.11, 1.6, 9.6], "Y67": [3.55, 0.23, 5.35], "Y68": [3.92, 8.02, 2.21], "Y69": [1.0, 4.16, 9.49], "Y70": [9.22, 10.59, 7.34], "Y71": [4.72, 9.48, 10.86], "Y72": [3.13, 3.23, 6.86], "Y73": [3.54, 4.79, 0.21], "Y74": [6.14, 3.82, 9.36], "Y75": [6.92, 7.51, 7.88], "Y76": [3.85, 8.34, 5.41], "Y77": [7.03, 8.42, 2.4], "Y78": [6.1, 5.54, 5.08], "Y79": [0.47, 6.19, 6.41], "Y80": [2.49, 9.68, 8.36], "Y81": [11.37, 10.82, 10.29], "Y82": [10.52, 1.73, 1.11], "Y83": [9.99, 10.01, 2.58], "Y84": [6.73, 6.69, 10.93], "Y85": [9.45, 4.77, 9.9], "Y86": [1.67, 7.62, 11.09], "Y87": [0.85, 0.73, 7.45], "Y88": [3.23, 1.34, 9.87], "Y89": [10.04, 7.06, 0.66], "Y90": [11.47, 1.03, 4.34], "Y91": [8.06, 10.09, 10.83], "Y92": [10.78, 4.19, 3.5], "Y93": [8.01, 1.88, 3.8], "Y94": [0.48, 9.55, 5.36], "Y95": [1.67, 10.49, 1.93], "Y96": [2.44, 1.93, 1.51], "Y97": [6.29, 1.05, 11.37], "Y98": [8.94, 4.13, 6.38], "Y99": [6.71, 10.37, 5.14], "Y100": [7.39, 3.91, 1.21], "Y101": [3.11, 4.91, 3.69], "Y102": [10.52, 7.62, 8.84], "Y103": [9.03, 7.47, 5.1], "Y104": [5.82, 0.15, 8.03], "Zn105": [0.77, 7.26, 2.89]}}, "gap_in_hse06_ev": 5.15, "gap_in_r2scan_ev": 4.18, "levels": [{"charges": "0/−1", "above_valence_edge_in_hse06_ev": 0.64, "below_conduction_edge_in_hse06_ev": 4.51, "above_valence_edge_in_r2scan_ev": 0.14, "notes_on_hse06": ["Here the spin changes on the atoms beside the Zn, and hardly on the Zn itself."]}], "vertical_levels": [{"from_charge": "0", "to_charge": "−1", "above_valence_edge_in_hse06_ev": 2.27, "below_conduction_edge_in_hse06_ev": 2.88}], "states_in_hse06": [{"charge": "0", "unpaired_electrons": 1, "carriers": "on or beside the defect", "lowest_of_the_charges_tried_at_fermi_levels": "below 0.64 eV", "formation_energy_in_r2scan_ev": 6.36, "bonds_of_the_added_Zn": "O at 1.91, O at 1.97, O at 2.01, O at 2.07 Å", "atoms_with_most_spin": [{"atom": "O36", "spin": 0.49, "from_the_added_atom_angstrom": 2.1, "bonds": "Zn at 2.07, Y at 2.41, Y at 2.59, Y at 2.61, Y at 2.71 Å"}, {"atom": "O2", "spin": 0.47, "from_the_added_atom_angstrom": 1.9, "bonds": "Zn at 1.91, Y at 2.13, Y at 2.26 Å"}], "other_minima": [{"uncorrected_energy_over_this_in_hse06_ev": -0.4, "unpaired_electrons": 1, "carriers": "some trapped elsewhere in the film"}], "unpaired_electrons_tried_in_either_method": [1], "starts": {"HSE06": 5, "r²SCAN": 11}, "largest_force_ev_per_angstrom": 0.017, "relaxed_positions_of_atoms_that_moved_over_0.15_angstrom": {"O2": [11.15, 6.04, 2.23], "O3": [1.99, 4.88, 7.49], "O6": [5.23, 1.93, 9.57], "O7": [0.09, 10.84, 3.46], "O8": [-0.23, 9.46, 0.8], "O17": [2.45, 5.62, 10.16], "O20": [8.49, 8.84, 0.94], "O21": [1.71, 1.56, 5.6], "O22": [1.88, 10.58, 6.4], "O26": [9.32, 3.35, 2.2], "O28": [0.93, 0.49, 0.71], "O29": [6.46, 0.42, 4.12], "O30": [7.46, 0.2, 9.69], "O34": [5.79, 6.13, 9.23], "O36": [10.61, 8.02, 3.45], "O40": [2.06, 8.69, 3.68], "O43": [11.14, 6.5, 10.79], "O46": [4.68, 4.23, 7.89], "O54": [8.53, 5.8, 0.34], "O55": [2.63, 6.4, 1.4], "O56": [10.97, 5.28, 8.32], "O58": [4.18, 4.17, 5.05], "O59": [1.93, 2.31, 8.47], "O61": [2.3, 7.72, 6.86], "O63": [4.34, 1.25, 6.82], "Y67": [3.45, 0.11, 5.32], "Y69": [1.1, 4.04, 9.45], "Y72": [3.25, 3.17, 6.74], "Y74": [6.22, 3.92, 9.27], "Y81": [11.35, 10.67, 10.45], "Y83": [9.79, 10.22, 2.36], "Y85": [9.57, 4.86, 10.06], "Y88": [3.15, 1.18, 10.03], "Y89": [10.12, 7.32, 0.88], "Y94": [0.35, 9.56, 5.25], "Y95": [1.5, 10.5, 1.86], "Y101": [3.07, 5.03, 3.54], "Zn105": [0.83, 7.21, 3.27]}}, {"charge": "−1", "unpaired_electrons": 0, "lowest_of_the_charges_tried_at_fermi_levels": "above 0.64 eV", "formation_energy_in_r2scan_ev": 6.5, "correction_included_in_hse06_ev": 0.21, "bonds_of_the_added_Zn": "O at 1.92, O at 2.01, O at 2.04, O at 2.06 Å", "unpaired_electrons_tried_in_either_method": [0], "starts": {"HSE06": 2, "r²SCAN": 9}, "largest_force_ev_per_angstrom": 0.036, "relaxed_positions_of_atoms_that_moved_over_0.15_angstrom": {"O2": [11.24, 5.93, 2.13], "O3": [1.99, 4.88, 7.48], "O6": [5.23, 1.92, 9.56], "O8": [-0.2, 9.41, 0.88], "O17": [2.46, 5.6, 10.14], "O20": [8.54, 8.81, 0.99], "O22": [1.88, 10.61, 6.44], "O28": [0.95, 0.47, 0.7], "O29": [6.47, 0.43, 4.13], "O34": [5.78, 6.12, 9.23], "O36": [10.65, 8.25, 3.73], "O40": [2.07, 8.68, 3.67], "O43": [11.15, 6.47, 10.75], "O46": [4.68, 4.23, 7.88], "O54": [8.54, 5.76, 0.32], "O55": [2.72, 6.39, 1.33], "O56": [10.95, 5.25, 8.29], "O58": [4.16, 4.21, 5.03], "O59": [1.94, 2.3, 8.47], "O61": [2.29, 7.73, 6.86], "O63": [4.35, 1.26, 6.8], "Y67": [3.43, 0.1, 5.32], "Y69": [1.09, 4.03, 9.44], "Y72": [3.24, 3.18, 6.71], "Y74": [6.23, 3.9, 9.26], "Y77": [6.93, 8.33, 2.48], "Y81": [11.37, 10.65, 10.47], "Y83": [9.86, 10.09, 2.52], "Y85": [9.56, 4.83, 10.03], "Y86": [1.74, 7.48, 11.04], "Y88": [3.15, 1.18, 10.04], "Y89": [10.17, 7.21, 0.89], "Y94": [0.34, 9.55, 5.26], "Y95": [1.53, 10.49, 1.87], "Y101": [3.04, 5.08, 3.51], "Zn105": [0.64, 7.25, 3.32]}}]}